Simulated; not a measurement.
{"formula": "FeNi8", "space_group": "I4/mmm", "property": "dilute substitutional solute", "of": {"solute": "Al"}, "method": {"name": "r²SCAN supercell, relaxed in a fixed cell and corrected for its strain", "program": "dft", "known_error": "In pure non-magnetic metals, plain r²SCAN missed 22 measured heats of solution by 0.13 eV on average and up to 0.5, 32 changes of volume by 0.6 Å³ and up to 3.8, with transition metals' the worst, and 18 bindings with a vacancy by 0.07 eV and up to 0.2, and all three heats at saturation were 0.3 to 0.7 eV too high; no compound was checked; no magnet was checked in this functional."}, "notes": ["One atom of Al took the place of one of Fe or Ni in a ferromagnetic supercell of 72 atoms that repeats every 10.2 Å, and the atoms were relaxed in the fixed cell. Each of three unlike sites was calculated.", "An element's sites are numbered in the order in which the structure lists them.", "The remaining notes are on the crystal's structure and ground state.", "r²SCAN can give a metal moments that are too large, or that the real one lacks, and can choose the wrong order."], "values": {"replaces": "Fe", "heat_of_solution_from_its_element_eV": -1.44, "chemical_potential_of_the_replaced_atom_for_that_heat_from_its_element_eV": -0.54, "heat_of_solution_at_saturation_eV": 0.25, "change_of_volume_Å3_per_solute_atom": 0.7}, "structure": {"cell": {"a": 7.401, "c": 3.489}, "sites": [["Fe", "2a", 0, 0, 0], ["Ni", "8h", 0.3339, 0.3339, 0], ["Ni", "8i", 0.3333, 0, 0]], "relaxed_in": "r²SCAN", "starting_structure": "a calculated one from the Alexandria database"}, "ground_state": {"method": "r²SCAN", "program": "dft", "energy_above_hull_meV_per_atom": 0, "magnetic_order": "ferromagnetic"}, "notes_on_the_results": {"notes": ["Its heat of solution on Fe is −1.44 eV, counted from fcc Al (space group Fm-3m), so dissolving it gives off heat. That is for the growth of the host that favours the solute most, with a chemical potential, counted from the element at 0 K, of −0.54 eV for Fe, in equilibrium with elemental Ni. The heat would be −1.13 eV on Ni1 and −1.12 eV on Ni2, in the growth that favours each. So those differences needn't be site preferences. The Al prefers the site of Fe to that of Ni1 by 0.32 eV where the host is grown poorest in Fe, and the site of Fe to that of Ni1 by 0.28 eV where it is poorest in Ni. At saturation the heat on Fe is 0.25 eV, with chemical potentials, counted from the elements at 0 K, of −1.70 eV for Al and −0.54 eV for Fe, in equilibrium with elemental Ni and solid Ni₃Al from the Materials Project. The higher the heat at saturation, the less dissolves.", "With the Al on Fe, relaxing moves the nearest atoms: 12 Ni by 0.01 Å outwards. The Al stays on the site, and as nearest neighbours has 12 Ni at 2.48 Å. By the cell's stress and the host's bulk modulus, each atom of Al would swell the crystal by 0.7 Å³, or 7% of a mean atom's volume. The Al has next to no moment. It changes the crystal's net moment by −4.35 μB.", "On Ni1 the Al would change the volume by +2.4 Å³, and has 10 Ni at 2.44 to 2.50 Å and 2 Fe at 2.59 Å. On Ni2 it would change the volume by +2.4 Å³, and has 11 Ni at 2.44 to 2.50 Å and 1 Fe at 2.58 Å.", "No site between the atoms was calculated. Each cell was relaxed again after the Al had been pushed 0.3 Å off its place, so that no symmetry could hold it. That gained no more than 0.02 eV. A lower form may still have been missed. Zero-point motion and the entropy of vibrations are left out."]}, "run_times": {"this_property": ["Choice of a supercell: 3 s on 16 vCPUs (AMD EPYC).", "r²SCAN single point (9 atoms, 1,536 k-points, spin-polarised): 30 s on 4 vCPUs (AMD EPYC 9R45).", "r²SCAN single point, 5 runs (spin-polarised): from 20 s (9 atoms, 1,536 k-points) to 19 min (72 atoms, 192 k-points) on 16 vCPUs, summing to 28 min.", "r²SCAN relaxation in a fixed cell, 9 runs (72 atoms, 3×3×3 k-mesh, spin-polarised): from 65 s (3 steps) to 17 min (5 steps) on 16 vCPUs (Intel Xeon), summing to 57 min.", "Together these used 23 vCPU-hours.", "Its runs, timed or not, include those on the perfect crystal, but not any shared ones behind its elements' energies and its competing phases."]}}